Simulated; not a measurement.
{"formula": "NaAgCaBr4", "space_group": "Imma", "property": "Bader charges", "method": {"name": "r²SCAN+rVV10, with Bader's analysis of the density", "program": "our DFT code", "known_error": "In our tests on over 100 crystals, our DFT code's and VASP's mean charges of an element differed by 0.01 e in the median, and by about 0.3 e at most, in perchlorates, where our DFT code's match a calculation with all the electrons."}, "notes": ["A Bader charge is not an oxidation state: in a salt it's usually smaller, and in an alloy it also counts how the atoms share the space.", "Our own script averages the atoms' charges, and gives any maximum of the density on a bond between two like atoms of a non-metal or metalloid to those atoms.", "The remaining notes are on the crystal's structure and ground state.", "r²SCAN+rVV10 puts Cu's and Ag's filled d levels too high, so such a compound's gap is typically 1 to 2 eV too narrow, and can close."], "values": {"mean_charges_e": {"Na": 0.87, "Ag": 0.52, "Ca": 1.56, "Br": -0.74}, "mean_basin_volumes_Å3": {"Na": 9.2, "Ag": 25.1, "Ca": 13.8, "Br": 39.9}}, "structure": {"cell": {"a": 8.24, "b": 8.597, "c": 11.802}, "sites": [["Na", "4c", 0.25, 0.25, 0.25], ["Ag", "4e", 0, 0.25, 0.6448], ["Ca", "4a", 0, 0, 0], ["Br", "8h", 0, 0.0156, 0.2418], ["Br", "8i", 0.2385, 0.25, 0]], "relaxed_in": "r²SCAN+rVV10", "starting_structure": "a calculated one from the Alexandria database"}, "ground_state": {"method": "r²SCAN+rVV10", "program": "our DFT code", "energy_above_hull_meV_per_atom": 26, "magnetic_order": "none"}, "run_times": {"this_property": ["Our DFT code, r²SCAN+rVV10 single point with Bader charges (14 atoms, 5×5×5 k-mesh): 16 s on 16 vCPUs (Intel Xeon)."]}}